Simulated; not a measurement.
{"formula": "AgOsCl5", "space_group": "C2/c", "property": "magnetic ground state among collinear orders", "method": {"name": "r²SCAN+rVV10", "program": "dft", "known_error": "On insulators without a U in our tests, it told rightly whether a magnet has a net moment or is an antiferromagnet in 124 of 135, missed measured ordered moments by 0.4 μB on average, and gave an order to 9 of 22 that really have none. Its competing phases and elements may have used any of our builds. Put on one zero, their energies agreed within 0.13 meV per atom in nine of ten, but about one magnetic run in fifty ended in another state."}, "notes": ["The moments are spins alone, and a site's is that within a sphere whose radius is about 0.4 of its atom's shortest bond. That holds only a third to three quarters of a 4d or 5d ion's spin.", "A label such as Cl3 counts that element's sites, in the structure's order.", "The values with spin–orbit coupling rest on a further run, with no atom moved and the spins started along c. All the others leave it out.", "Without a U, the gap in r²SCAN+rVV10 of a compound with moments on an open d shell can be several times too narrow.", "The magnetic orders were compared without spin–orbit coupling, which is strong on Os, and can change which is lowest."], "caution": "Some of these results are doubtful; see the notes after them.", "structure": {"cell": {"a": 11.695, "b": 6.713, "c": 8.843, "beta": 109.71}, "sites": [["Ag", "4e", 0, 0.4897, 0.25], ["Os", "4a", 0, 0, 0], ["Cl", "4e", 0, 0.873, 0.25], ["Cl", "8f", 0.1065, 0.2988, 0.4985], ["Cl", "8f", 0.1795, 0.1572, 0.1243]], "relaxed_in": "r²SCAN+rVV10", "starting_structure": "a calculated one from the Alexandria database"}, "values": {"magnetic_order": "antiferromagnetic", "kind_of_order_is_decided_in_this_method": true, "net_moment_μB_per_formula_unit": 0.0, "site_moments_μB": {"Os": [1.07, -1.07], "Cl3": [0.15, -0.15]}, "with_spin_orbit": {"sizes_of_spin_moments_μB": {"Os": 1.01}}, "without_it_on_the_same_k_points": {"sizes_of_spin_moments_μB": {"Os": 1.07}}, "list_of_orders": [{"order": "the ground state's order (spins opposed in all of the Os–Os pairs at 4.43 Å, none at 6.69 Å and all at 6.77 Å)", "energy_meV_per_magnetic_atom": -18.5}, {"order": "spins opposed in all of the Os–Os pairs at 4.43 Å, all at 6.69 Å and half at 6.77 Å", "energy_meV_per_magnetic_atom": -16.1}, {"order": "spins opposed in half of the Os–Os pairs at 4.43 Å, none at 6.69 Å and all at 6.77 Å", "energy_meV_per_magnetic_atom": -14.5}, {"order": "spins opposed in all of the Os–Os pairs at 4.43 Å, none at 6.69 Å and none at 6.77 Å", "energy_meV_per_magnetic_atom": -11.0}, {"order": "parallel spins", "energy_meV_per_magnetic_atom": 0}]}, "ground_state": {"method": "r²SCAN+rVV10", "program": "dft", "energy_above_hull_meV_per_atom": 68}, "notes_on_the_results": {"notes": ["By their coarse meshes of k-points, the list's energies can be several meV off.", "Spins are opposed in all of the Os–Os pairs at 4.42 Å. The spins form alternating (1 0 −1) layers, 4.0 Å apart.", "This is the lowest state found from 14 collinear starts. The list's distances and energies, per Os, are from rougher runs with fewer k-points, on the structure relaxed from parallel spins. With the two compared states relaxed and with the full k-points, this state lies 19.1 meV per Os below parallel spins. The list leaves out further states, from −10.8 up."]}}